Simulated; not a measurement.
{"formula": "Ta4WRh", "space_group": "P4/mmm", "property": "Bader charges", "method": {"name": "r²SCAN, with Bader's analysis of the density", "program": "our DFT code", "known_error": "In our tests on over 100 crystals, our DFT code's and VASP's mean charges of an element differed by 0.01 e in the median, and by about 0.3 e at most, in perchlorates, where our DFT code's match a calculation with all the electrons."}, "notes": ["Sites are numbered by element in the order of the structure's list, and are given only where an element's atoms differ by 0.05 e or more.", "A Bader charge is not an oxidation state: in a salt it's usually smaller, and in an alloy it also counts how the atoms share the space.", "Our own script averages the atoms' charges, and gives any maximum of the density on a bond between two like atoms of a non-metal or metalloid to those atoms.", "Electrons between the atoms, as in an electride, count as an atom's unless the density has a maximum there.", "The values leave out spin–orbit coupling."], "structure": {"cell": {"a": 3.225, "c": 9.739}, "sites": [["Ta", "2g", 0, 0, 0.3384], ["Ta", "2h", 0.5, 0.5, 0.1641], ["W", "1a", 0, 0, 0], ["Rh", "1d", 0.5, 0.5, 0.5]], "relaxed_in": "r²SCAN", "starting_structure": "a calculated one from the Alexandria database"}, "values": {"mean_charges_e": {"Ta": 0.5, "W": -0.7, "Rh": -1.32}, "charges_of_unlike_sites_e": {"Ta1": 0.57, "Ta2": 0.44}, "mean_basin_volumes_Å3": {"Ta": 15.9, "W": 18.8, "Rh": 19.0}}, "ground_state": {"method": "r²SCAN", "program": "our DFT code", "energy_above_hull_meV_per_atom": 39, "magnetic_order": "none"}, "run_times": {"this_property": ["Our DFT code, r²SCAN single point with Bader charges (6 atoms, 864 k-points): 32 s on 4 vCPUs (AMD EPYC)."]}}